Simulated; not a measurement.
{"formula": "Pt4GaAl", "space_group": "Cmcm", "property": "plasma frequency and Fermi velocity", "method": {"name": "r²SCAN", "program": "The DFT code and BoltzTraP2 26.3.1", "known_error": "In our tests on 28 metals, its plasma frequencies missed the measured ones by 13% in the median and were mostly too high, most of all in the magnets Fe and FeSn, at 1.7 and 2.6 times the measured."}, "notes": ["BoltzTraP2 interpolated the bands from 1367 irreducible k-points. The sums over the Fermi surface are at 300 K, without spin–orbit coupling. The plasma frequency is Drude's, unscreened. All electrons are taken to have one mean free path λ, which isn't calculated. Correlations that make electrons heavier are left out."], "structure": {"cell": {"a": 3.862, "b": 12.404, "c": 7.48}, "sites": [["Pt", "4a", 0, 0, 0], ["Pt", "4c", 0, 0.1561, 0.25], ["Pt", "8f", 0, 0.3373, 0.0361], ["Ga", "4c", 0, 0.5098, 0.25], ["Al", "4c", 0, 0.8033, 0.25]], "relaxed_in": "r²SCAN", "starting_structure": "a calculated one from the Alexandria database"}, "values": {"plasma_frequency_eV": 3.58, "rms_fermi_velocity_1e5_m_per_s": 4.36, "resistivity_times_mean_free_path_1e-16_ohm_m2": 18.4, "lowest_plasma_frequency_eV": 3.15, "highest_plasma_frequency_eV": 4.16, "resistivity_times_mean_free_path_along_best_axis_1e-16_ohm_m2": 14.8, "resistivity_times_mean_free_path_along_worst_axis_1e-16_ohm_m2": 21.2}, "ground_state": {"method": "r²SCAN", "program": "dft", "energy_above_hull_meV_per_atom": 59, "magnetic_order": "none"}, "notes_on_the_results": {"notes": ["The plasma frequency is 4.16 eV along c, 3.33 along a and 3.15 along b, with a root mean square of 3.58. On their own k-mesh, these sums have 0.38 states per eV and atom at the Fermi level.", "The resistivity times λ is 14.8 × 10⁻¹⁶ Ω m² along c, 20.8 along a and 21.2 along b, with a harmonic mean of 18.4."]}, "run_times": {"this_property": ["r²SCAN single point with band energies, 8 runs (12 atoms, 240 k-points): from 6 s (bands at 83 k-points) to 44 s (bands at 684 k-points) on 16 vCPUs, summing to 3.2 min.", "BoltzTraP2, band interpolation and Boltzmann transport, 4 runs (12 atoms, 7 bands): from 4 s (83 irreducible k-points) to 12 s (1,367 irreducible k-points) on 4 vCPUs (AMD EPYC), summing to 28 s.", "Together these used 53 vCPU-minutes."]}}